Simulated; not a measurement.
{"formula": "Li2SnSe3", "space_group": "Cc", "property": "point defect", "of": {"defect": "Er on Li's site", "site": ["Li", "4a", 0, 0.0658, 0]}, "method": {"name": "r²SCAN+rVV10 supercell at one k-point, searched from several starting structures in PBEsol, corrected for its size, and set against HSE06's band edges, with the 4f electrons of Er held in the core, as many as Er³⁺ has", "program": "VASP 6.6.1, with our DFT code for the band edges and the permittivity, and pydefect 0.10.1 for the correction", "known_error": "This sort of defect wasn't checked systematically, but donors' levels deeper than 0.1 eV were 0.4 eV from measured ones on average, and anion vacancies' 0.6 eV; any level at which the 4f shell of Er gains or loses an electron is missing, and so is any charge that needs one; formation energies were 0.5 eV off for Schottky and Frenkel pairs, nearly all in halides, and a like calculation of neutral oxygen vacancies was 0.8 eV off."}, "notes": ["Charges from +2 to 0 were calculated, in a supercell of 48 atoms whose images lie 10.6 Å apart. There, at one mean-value k-point, away from Γ, VASP relaxed eleven defect structures with PBEsol, and then, with r²SCAN+rVV10, the best at each charge that the defect held. A relaxation stops, often at its first step in the second functional, once it is predicted to gain under 4 meV more in the first or 8 meV in the second, and that gain is counted. One that runs out of steps may have up to 50 meV left. The size correction (after Kumagai and Oba) uses a static permittivity of 7.1 to 9.6 by axis. Of two sites it is on the one that is lowest at a charge of +2, by 0.56 eV in PBEsol. Its other charges were started only there, and on another site its levels may differ.", "Only the nearest neighbours are listed, so longer bonds may be left out.", "The remaining notes are on the crystal's structure and ground state.", "The gap in r²SCAN+rVV10 is typically 20 to 30% too narrow, by our tests."], "caution": "Some of these results are doubtful; see the notes after them.", "structure": {"cell": {"a": 12.522, "b": 7.21, "c": 7.826, "beta": 120.98}, "sites": [["Li", "4a", 0, 0.0658, 0], ["Li", "4a", 0.1739, 0.4123, 0.5264], ["Sn", "4a", 0.3172, 0.0852, -0.0068], ["Se", "4a", 0.1235, 0.0972, 0.3746], ["Se", "4a", 0.2921, 0.4174, 0.897], ["Se", "4a", 0.4575, 0.0797, 0.3828]], "relaxed_in": "r²SCAN+rVV10", "starting_structure": "a measured one from the Crystallography Open Database"}, "values": {"stable_charges": null, "transition_levels": null, "formation_energy_with_fermi_level_at_valence_band_top_eV": null, "formation_energy_with_fermi_level_in_mid_gap_eV": null}, "ground_state": {"method": "r²SCAN+rVV10", "program": "our DFT code", "energy_above_hull_meV_per_atom": 0, "magnetic_order": "none"}, "notes_on_the_results": {"notes": ["The band edges are HSE06's, by our DFT code, 2.2 eV apart. Aligned by the mean electrostatic potential, HSE06's valence-band top lies 0.32 eV below r²SCAN+rVV10's, and its conduction-band bottom 0.21 eV above r²SCAN+rVV10's, whose gap is 1.68 eV with the supercell's settings. These values leave out spin–orbit coupling, which narrows the ground state's gap by 0.07 eV. Unless it is said below, a deep level stays put while those edges move, so its depth changes by that edge's shift.", "The defect's levels aren't settled, since at a charge of 0 the whole cell rearranged. Started from the same rearrangement, the perfect supercell gains nothing that matters in PBEsol, so the rearrangement is the defect's own, and reaches too far for this cell.", "The study goes on without counting those runs of the defect, so none of the numbers below is settled. That leaves no calculated state at a charge of 0, though one there may be stable. It may lie far lower, so any formation energy below may be far too high, and any charge beyond those that were calculated is a guess. As the Fermi level rises through the gap, the defect's charge goes from +2 to +1, then 0. (+2/+1) lies 1.16 eV above the valence-band top and 1.05 eV below the conduction-band bottom: its electron traps itself on and around one Sn (one with 4 Se neighbours). That comes from the closed shell's own orbital, counted from the band edge, which avoids the self-interaction that spreads such a carrier. This level moves with that edge, so HSE06's shift is no part of its depth. In our tests an electron that spreads this far over its neighbours came out up to 1 eV deeper than in HSE06, where that charge often wasn't stable. (+1/0) isn't settled: at a charge of 0, a state that holds its electron may be missing. It isn't known whether the defect can turn negative.", "At a charge of +2, it has 5 Se at 2.71 to 2.96 Å, where Li had 4 Se at 2.51 to 2.67 Å, and lies 0.6 Å off the site. At a charge of +1 the defect has the trapped electron. 28% of its orbital is on one Sn, with 53% in all on four Se nearby. The Sn's 4 bonds to Se, of 2.45 to 2.64 Å, lengthen by between 0.10 and 0.16 Å.", "Formation energy, not settled: 1.47 eV with the Fermi level in mid-gap (−0.74 eV at the valence-band top and 2.55 eV or less at the conduction-band bottom), under the conditions of growth that favour the defect most, with chemical potentials, counted from the elements at 0 K, of −5.12 eV for Er and −1.99 eV for Li, in equilibrium with solid SnSe from the Materials Project and solid LiErSe₂ from the Materials Project. Where the energy is below zero, the defect would form until it had moved the Fermi level.", "At a charge of +1 the defect can capture a hole from the valence-band top, which frees 1.16 eV. Its luminescence isn't settled, since its levels aren't, so these numbers are only for information. The atoms then move, by 4.1 amu^½ Å in mass-weighted distance, and give 0.59 eV to phonons, so the emission peaks at 0.57 eV. Of that relaxation, 0.16 eV is the correction for the cell's size, mostly for the ions' polarisation beyond it. The motion and its forces are only those within the cell. By the forces that set off that motion, the phonons' mean energy is 23 meV, and so the Huang–Rhys factor is 26. That makes the band 0.27 eV wide at half its height in the cold, and 0.42 eV at 300 K. The two states' parabolas cross 0.14 eV up, which is the classical barrier to capture without light. Any error in HSE06's gap passes into these energies.", "At a charge of 0 at least one starting structure didn't settle, or rearranged the whole cell, and is left out. The 4f electrons of Er are held in the core, so any band edge, level or trapping that they would bring is left out.", "These further numbers aren't settled. A state at a charge of 0 isn't counted, since the whole cell rearranged. If it is counted, then by r²SCAN+rVV10's own states, at +2, +1 and 0, without the trapped one, the metastable (+1/0) lies 0.82 eV below the conduction-band bottom, and (+2/0) lies 0.69 eV below the conduction-band bottom. A carrier in a wide orbital is counted from its band edge there, and moves with it from r²SCAN to HSE06. The energy of so spread an electron depends on the cell. At its one k-point, the perfect crystal's lowest empty level lies 0.27 eV above the conduction-band bottom."]}, "run_times": {"this_property": ["Our DFT code, r²SCAN single point, 2 runs (12 atoms): 12 s (36 k-points) and 18 s (5×5×5 k-mesh) on 4 vCPUs (AMD EPYC 9R45).", "Our DFT code, r²SCAN single point with band energies, 3 runs (12 atoms): from 23 s (36 k-points, bands at 5 k-points) to 43 s (36 k-points, bands at 75 k-points) on 4 vCPUs (Intel Xeon), summing to 99 s.", "Our DFT code, HSE06 single point (12 atoms, 36 k-points): 84 s on 16 vCPUs (Intel Xeon).", "Our DFT code, r²SCAN DFPT Γ-point phonons, permittivity and Born charges with their ground state (12 atoms, 48 k-points, further k-points of its own for the field's response): 95 s on 16 vCPUs (AMD EPYC).", "pydefect, finite-size charge corrections, 16 runs: 1 to 3 s each on 4 vCPUs (AMD EPYC), summing to 28 s.", "Its runs, timed or not, include those on the perfect crystal, and any on an element, but not those behind its hull of competing phases."]}}